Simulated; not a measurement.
{"formula": "Ag6S2F", "space_group": "C2/m", "property": "orbital make-up of the electronic states", "method": {"name": "r²SCAN, with Löwdin's projections of the states", "program": "our DFT code", "known_error": "In our tests on 61 crystals, our DFT code and VASP agreed within 0.05 eV on a centre and 1 point on a share nine times in ten, but another choice of orbitals often changes a share by 10 to 60% of itself, and typically moves a centre by 0.1 eV, or by 0.3 for an early metal's d and 0.7 for a metal's p."}, "notes": ["Our DFT code projects the states on free atoms' orbitals, made orthogonal by Löwdin's method, and our own script averages over energy, so counts and shares are approximate.", "A shell's centre is the mean energy of the middle 80% of its filled states, over all its element's atoms, and its marks are the means around their 10% and 90% points. Its count includes its share of the bonds, so a formally empty shell has one too.", "What a shell has below the lowest energy that is counted, as in the 2s bands of N, O and F, is left out, so its count can be short.", "Energies are from the Fermi level, and states are counted down to −12 eV. A shell may have gaps between its marks, so its centre is a mean and needn't be a level. Weight in a distant band can pull a mark far out, and the centre too.", "Densities of states are of both spins, and are converged to about 5%, except beside narrow peaks and in dips. Those at the Fermi level are averaged over about 0.1 eV, so beside a steep edge they take in its tail.", "The rest of the states lies in shells that aren't named, such as most elements' outer s, or in no orbital, as between the atoms. Most metals' empty p shells aren't projected on, so their neighbours' counts and shares take in part of that weight."], "values": {"filled_shells": {"Ag 4d": {"electrons_per_atom": 9.8, "centre_eV": -4.16, "lower_mark_eV": -5.7, "upper_mark_eV": -2.7}, "S 3p": {"electrons_per_atom": 4.9, "centre_eV": -3.58, "lower_mark_eV": -6.2, "upper_mark_eV": -0.9}, "F 2p": {"electrons_per_atom": 5.7, "centre_eV": -4.98, "lower_mark_eV": -6.2, "upper_mark_eV": -2.6}}, "states_at_the_fermi_level_per_eV_per_atom": 0.12, "mean_states_per_eV_per_atom_in_ranges_from_the_fermi_level": {"−1.5 to 0 eV": 0.35, "−0.3 to 0 eV": 0.15, "0 to 0.3 eV": 0.11, "0 to 1.5 eV": 0.16}, "shares_at_the_fermi_level_percent": {"S 3p": 44, "Ag 4d": 17, "F 2p": 1, "the rest": 37}, "states_at_the_fermi_level_per_eV_per_atom_of_its_element": {"Ag 4d": 0.031, "S 3p": 0.24, "F 2p": 0.013}}, "structure": {"cell": {"a": 10.199, "b": 3.78, "c": 8.002, "beta": 94.37}, "sites": [["Ag", "4i", 0.0465, 0, 0.3154], ["Ag", "4i", 0.3531, 0, 0.0688], ["Ag", "4i", 0.3642, 0, 0.4303], ["S", "4i", 0.2733, 0, 0.749], ["F", "2a", 0, 0, 0]], "relaxed_in": "r²SCAN", "starting_structure": "a calculated one from the Alexandria database"}, "ground_state": {"method": "r²SCAN", "program": "our DFT code", "energy_above_hull_meV_per_atom": 64, "magnetic_order": "none"}, "notes_on_the_results": {"notes": ["Within 1.5 eV of the Fermi level the density of states, per eV and atom and averaged over about 0.1 eV, is highest (0.59) at −1.40 eV. Within 1.5 eV of the Fermi level it is lowest (0.11) at +0.25 eV."]}, "run_times": {"this_property": ["Our DFT code, r²SCAN single point with density of states (9 atoms, 500 k-points, 3,249-point k-mesh for the density of states): 48 s on 16 vCPUs (AMD EPYC)."]}}